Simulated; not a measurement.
{"formula": "Zn2MoO4(SeO3)", "space_group": "P2_1", "property": "an insulator's optical gap, which is its quasiparticle gap less the exciton's binding", "method": {"name": "G₀W₀ with the Bethe–Salpeter equation, starting from the crystal as relaxed in r²SCAN", "program": "dft", "as_run": ["Optical gap by G₀W₀ and the Bethe–Salpeter equation, in the DFT code, from r²SCAN's states on its structure from r²SCAN. Spin–orbit coupling, phonons and the ions' screening are left out."], "by_quantity": ["optical gap: G₀W₀ and the Bethe–Salpeter equation, for the lowest exciton, which may be dark or indirect"], "in_general": "The lowest singlet exciton's binding energy is taken off G₀W₀'s gap from r²SCAN, which copper can make 1 eV too low. Spin–orbit coupling, phonons and the ions' screening are left out. The result missed 45 measured optical gaps above 3 eV by 0.4 eV on average, against HSE06's 0.8. It was 0.3 eV too high in d⁰ and f⁰ oxides under 5 eV, probably partly because our basis is incomplete, and averaged 0.3 too low above 5 eV. The DFT code calculates the quasiparticle levels and solves the equation. Our own scripts extrapolate both in k-points and basis, subtract the binding from the gap, and use the Wannier–Mott formula for an exciton that is too wide.", "caveats": ["No parameter was fitted to measurement, but r²SCAN is G₀W₀'s usual start here because it came nearest to measured gaps in tests, which may have included this crystal."]}, "notes": ["Optical gap by G₀W₀ and the Bethe–Salpeter equation, in the DFT code, from r²SCAN's states on its structure from r²SCAN. Spin–orbit coupling, phonons and the ions' screening are left out."], "caution": "Some of these results are doubtful; see the notes after them.", "values": {"optical_gap_by_G₀W₀_and_the_Bethe–Salpeter_equation_in_eV": 4.55, "energy_of_the_lowest_direct_exciton_by_G₀W₀_and_the_Bethe–Salpeter_equation_in_eV": 4.55, "excess_of_the_least_direct_gap_over_the_band_gap_by_G₀W₀_before_the_exciton_in_eV": 0, "binding_energy_of_the_exciton_that_the_optical_gap_counts_in_eV": 1.7, "band_gap_by_G₀W₀_before_the_exciton_in_eV": 6.25, "is_found_to_have_a_dark_or_weak_lowest_exciton_with_no_bright_line_within_0.4_eV_(counted_as_no_if_its_brightness_isn't_calculated)": false}, "structure": {"cell": {"a": 5.146, "b": 8.321, "c": 7.228, "beta": 98.66}, "sites": [["Zn", "2a", 0.0345, 0, 0.2726], ["Zn", "2a", 0.4394, 0.1767, 0.9853], ["Mo", "2a", 0.4272, 0.665, 0.4836], ["Se", "2a", 0.0391, 0.8783, 0.8854], ["O", "2a", 0.1664, 0.3426, 0.9512], ["O", "2a", 0.2043, 0.6993, 0.8799], ["O", "2a", 0.2206, 0.514, 0.5517], ["O", "2a", 0.2522, 0.846, 0.4498], ["O", "2a", 0.2594, 0.9773, 0.0489], ["O", "2a", 0.2946, 0.1869, 0.338], ["O", "2a", 0.478, 0.109, 0.7327]], "relaxed_in": "r²SCAN", "starting_structure": "a measured one from the Crystallography Open Database"}, "notes_on_the_results": {"notes": ["Band gap by G₀W₀: 6.25 eV, direct, at Γ. Other k-points, in another valley or along a flat band, lie so near an edge in energy that whether the gap is direct is too close to tell. Taken at face value, the valence band is 0.02 eV lower at the zone-boundary point k = (0, 0, 0.5) than at Γ. Here k is in the reciprocal axes of the conventional cell.", "On r²SCAN's bands, all moved by one shift, the equation binds the lowest singlet exciton by 1.73 eV below the least direct gap, with an electronic permittivity of 3.33 in the random-phase approximation, after numerical corrections to the 1.67 and 1.67 eV that meshes of 36 and 72 k-points give. On G₀W₀'s own levels, by a run on a coarse mesh, that becomes 1.70 eV.", "The lowest singlet is weak, with an oscillator strength of about 0.010 per nm³, under the 0.1 that counts as bright. It sets the optical gap all the same, since it can still absorb a little, by itself or with a phonon. The first bright line lies about 380 meV above it.", "Optical gap: 4.55 eV, with a numerical error of about 0.09 eV."], "on_the_method": {"uncertainty_of_the_calculation": {"optical gap": "0.09 eV"}}}, "run_times": {"this_calculation": ["G₀W₀@r²SCAN quasiparticle energies with their ground state, 3 runs (22 atoms): from 35 s (12 k-points, 791 bands, 100 eV screening cutoff) to 1.9 min (20 k-points, 791 bands, 100 eV screening cutoff) on 16 vCPUs, summing to 3.2 min.", "G₀W₀@r²SCAN quasiparticle energies with their ground state, 3 runs (22 atoms, 2 k-points): from 15 s (791 bands, 100 eV screening cutoff) to 62 s (1,585 bands, 165 eV screening cutoff) on 4 vCPUs (AMD EPYC), summing to 1.8 min.", "r²SCAN single point with band energies (22 atoms, 36 k-points, bands at 11 k-points): 24 s on 4 vCPUs (AMD EPYC).", "r²SCAN single point with band energies, 2 runs (22 atoms, 126 k-points): 23 s (bands at 16 k-points) and 27 s (bands at 53 k-points) on 16 vCPUs (Intel Xeon).", "r²SCAN DFPT permittivity and Born charges with their ground state (22 atoms, 45 k-points): 2.0 min on 16 vCPUs (AMD EPYC).", "BSE@r²SCAN singlet and triplet excitons with their ground state and RPA screening, 5 runs (22 atoms): from 97 s (20 k-points, 19 valence and 8 conduction bands, 246 empty bands in the screening, 50 eV screening cutoff) to 9.6 min (20 k-points, 48 valence and 23 conduction bands, 802 empty bands in the screening, 110 eV screening cutoff) on 16 vCPUs, summing to 25 min.", "BSE@G₀W₀@r²SCAN singlet exciton with its quasiparticle energies and ground state (22 atoms, 36 k-points, 19 valence and 8 conduction bands, 695 empty bands in the screening, 100 eV screening cutoff): 25 min on 16 vCPUs (AMD EPYC).", "Together these used 15 vCPU-hours."]}}